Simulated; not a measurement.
{"title": "Si dissolved in TiN", "series": ["Guests in TiN, between the sites", "Guests in TiN, on the N site", "Guests in TiN, on the Ti site", "Si in conducting nitrides, between the sites", "Si in conducting nitrides, on a metal's site", "Si in conducting nitrides, on a non-metal's site"], "method": "Plane-wave PAW DFT in our DFT code, in a neutral periodic cell of the ideal crystal, of fixed size, at 0 K, with no zero-point energy or spin–orbit coupling. The learned potential PET-OMat-S 1.0 proposed starting structures, and gives none of the values. r²SCAN relaxed them with quicker settings: a 2×2×2 k-mesh, a smearing of 0.2 eV, coarser grids, larger cores for a host's late metals, and plane waves that fade out around 390 eV. r²SCAN's energies are single points at those structures, on a 6×6×6 mesh (interpolated from a coarser one) with that cutoff at 510 eV and a search for lower electronic and magnetic states, and are extrapolated from a smearing of 0.1 eV to none. PBEsol, RPBE and optB86b-vdW gave single points on the coarse mesh, with spin only where r²SCAN has moments and with those structures stretched to each one's own lattice, and take r²SCAN's correction for the mesh.", "definitions": "A solution energy is that of putting one guest atom in the crystal, and is positive where that costs energy. The guest comes from diamond-cubic Si. A removed host atom goes to a reservoir at either of two limits. Each is where the host meets that pure element (hexagonal close-packed Ti; N₂ gas) or, if that comes first, where the other element's vacancies cost nothing. Each method has its own limits, which are named as in r²SCAN. These are outer bounds, which ignore antisites, the host's other compounds and any that the guest would form. A relaxation volume is by how much the defect would swell a free crystal, from the cell's pressure. The strain energy is roughly what that swelling would take off the solution energy, and hasn't been taken off. A route's highest saddle includes the making of any vacancy, and so is its activation energy in equilibrium, along its easiest direction. Routes and sites that aren't listed aren't compared, and may be lower.", "known_errors": "These solution energies haven't been checked against measurements. Interstitials' barriers in compounds haven't been checked against measurements. In compounds, activation energies were on average 51% off the measured ones, and 9 of 10 were too high. That misses our mark for the values. In tests, a final mesh 1.6 times as dense moved 9 solution energies by 0.03 eV on average (0.9% of their size, and 0.06 eV at most). Cells of twice the size moved 15 solution energies by 0.05 eV on average (1.4% of their size, and 0.19 eV at most). VASP in our DFT code's place moved 9 solution energies by 0.01 eV on average (0.3% of their size, and 0.03 eV at most).", "host": {"name": "TiN", "structure": "rock salt", "space_group": "Fm-3m (225)", "r²SCAN lattice constants, Å": [4.232, 4.232, 4.232], "r²SCAN bulk modulus, GPa": 296, "supercell": "128 sites, at least 11.97 Å from their images", "formation energy, eV per atom": {"r²SCAN": -1.95, "PBEsol": -1.93, "RPBE": -1.52, "optB86b-vdW": -1.94}, "r²SCAN mean Bader charges, e": {"Ti": 1.83, "N": -1.83}, "r²SCAN chemical potentials, in eV from the pure elements'": {"Ti-rich (where N vacancies cost nothing)": {"Ti": -0.89, "N": -3.01}, "N-rich (where Ti vacancies cost nothing)": {"Ti": -3.11, "N": -0.8}}}, "sites": {"on the Ti site": {"solution energy, eV": {"against pure Ti": {"r²SCAN": 3.95, "PBEsol": 3.47, "RPBE": 3.55, "optB86b-vdW": 3.68}, "Ti-rich (where N vacancies cost nothing)": {"r²SCAN": 3.06, "PBEsol": 2.38, "RPBE": 2.56, "optB86b-vdW": 2.74}, "N-rich (where Ti vacancies cost nothing)": {"r²SCAN": 0.84, "PBEsol": -0.16, "RPBE": 0.79, "optB86b-vdW": 0.22}}, "agreement": "r²SCAN, PBEsol, RPBE and optB86b-vdW put its value against pure Ti from 3.47 to 3.95 eV, a spread of 12% of r²SCAN's value.", "in r²SCAN": {"guest's nearest atoms' distances, Å": {"N": [1.95, 1.95, 1.95, 1.95, 1.95, 1.95]}, "guest's Bader charge, e": 3.06, "guest's Bader volume, Å³": 3.3, "guest's moment, μB": 0.0, "relaxation volume, Å³": -2.8, "those distances in the perfect crystal, Å": {"N": [2.12, 2.12, 2.12, 2.12, 2.12, 2.12]}, "guest's distance from the site, Å": 0.0, "largest move of a host atom, Å": 0.17, "strain energy of the fixed cell, eV": 0.01, "atoms around the guest (x y z from it, Å)": "N 0.00 1.95 0.00; N 1.95 0.00 0.00; N 0.00 -1.95 0.00; N 0.00 0.00 -1.95; N 0.00 0.00 1.95; N -1.95 0.00 0.00; Ti 2.13 -2.13 0.00; Ti 0.00 2.13 -2.13; Ti 2.13 0.00 -2.13; Ti -2.13 2.13 0.00; Ti 0.00 -2.13 2.13; Ti -2.13 0.00 2.13; Ti 2.13 2.13 0.00; Ti 0.00 2.13 2.13; Ti 2.13 0.00 2.13; Ti 0.00 -2.13 -2.13; Ti -2.13 -2.13 0.00; Ti -2.13 0.00 -2.13"}}, "on the N site": {"solution energy, eV": {"against pure N": {"r²SCAN": 7.08, "PBEsol": 6.75, "RPBE": 5.91, "optB86b-vdW": 6.78}, "Ti-rich (where N vacancies cost nothing)": {"r²SCAN": 4.07, "PBEsol": 3.98, "RPBE": 3.86, "optB86b-vdW": 3.85}, "N-rich (where Ti vacancies cost nothing)": {"r²SCAN": 6.29, "PBEsol": 6.51, "RPBE": 5.63, "optB86b-vdW": 6.36}}, "agreement": "r²SCAN, PBEsol, RPBE and optB86b-vdW put its value against pure N from 5.91 to 7.08 eV, a spread of 17% of r²SCAN's value.", "in r²SCAN": {"guest's nearest atoms' distances, Å": {"Ti": [2.28, 2.28, 2.28, 2.28, 2.28, 2.28]}, "guest's Bader charge, e": -1.19, "guest's Bader volume, Å³": 15.9, "guest's moment, μB": 0.0, "relaxation volume, Å³": 12.4, "those distances in the perfect crystal, Å": {"Ti": [2.12, 2.12, 2.12, 2.12, 2.12, 2.12]}, "guest's distance from the site, Å": 0.0, "largest move of a host atom, Å": 0.16, "strain energy of the fixed cell, eV": 0.12, "atoms around the guest (x y z from it, Å)": "Ti 2.28 0.00 0.00; Ti -2.28 0.00 0.00; Ti 0.00 2.28 0.00; Ti 0.00 -2.28 0.00; Ti 0.00 0.00 2.28; Ti 0.00 0.00 -2.28; N -2.14 0.00 -2.14; N 2.14 2.14 0.00; N 0.00 2.14 -2.14; N -2.14 2.14 0.00; N 0.00 -2.14 -2.14; N 2.14 0.00 -2.14; N 0.00 2.14 2.14; N 2.14 0.00 2.14; N -2.14 -2.14 0.00; N -2.14 0.00 2.14; N 2.14 -2.14 0.00; N 0.00 -2.14 2.14"}}, "added, as an interstitial": {"solution energy, eV": {"r²SCAN": 8.39, "PBEsol": 7.98, "RPBE": 7.71, "optB86b-vdW": 8.02}, "agreement": "r²SCAN, PBEsol, RPBE and optB86b-vdW put it from 7.71 to 8.39 eV, a spread of 8% of r²SCAN's value.", "in r²SCAN": {"form": "The guest lies off the sites, 1.83 Å from the nearest.", "guest's nearest atoms' distances, Å": {"N": [1.72, 1.72, 1.72, 1.72]}, "guest's Bader charge, e": 2.98, "guest's Bader volume, Å³": 2.9, "guest's moment, μB": 0.0, "relaxation volume, Å³": 18.1, "atoms around the guest (x y z from it, Å)": "N -1.00 0.99 0.99; N 0.99 0.99 -1.00; N 0.99 -1.00 0.99; N -0.99 -0.99 -0.99; Ti 1.31 1.31 1.31; Ti -1.31 1.31 -1.31; Ti -1.31 -1.31 1.31; Ti 1.31 -1.31 -1.31", "strain energy of the fixed cell, eV": 0.25}}}, "compared": {"Ti-rich (where N vacancies cost nothing)": {"lowest of these sites": {"r²SCAN": "Ti site", "PBEsol": "Ti site", "RPBE": "Ti site", "optB86b-vdW": "Ti site"}, "each route's highest saddle over the guest on its lowest site, eV": {"as an interstitial": {"r²SCAN": 7.68, "PBEsol": 7.92, "RPBE": 7.35, "optB86b-vdW": 7.54}, "by Ti vacancies": {"r²SCAN": 5.54, "PBEsol": 6.04, "RPBE": 4.76, "optB86b-vdW": 5.9}, "by N vacancies": {"r²SCAN": 3.73, "PBEsol": 4.09, "RPBE": 3.63, "optB86b-vdW": 3.69}}, "lowest of these routes": {"r²SCAN": "by N vacancies", "PBEsol": "by N vacancies", "RPBE": "by N vacancies", "optB86b-vdW": "by N vacancies"}}, "N-rich (where Ti vacancies cost nothing)": {"lowest of these sites": {"r²SCAN": "Ti site", "PBEsol": "Ti site", "RPBE": "Ti site", "optB86b-vdW": "Ti site"}, "each route's highest saddle over the guest on its lowest site, or in a pair with a vacancy where that lies lower, eV": {"as an interstitial": {"r²SCAN": 10.26, "PBEsol": 10.78, "RPBE": 9.43, "optB86b-vdW": 10.38}, "by Ti vacancies": {"r²SCAN": 3.69, "PBEsol": 3.82, "RPBE": 3.31, "optB86b-vdW": 3.7}, "by N vacancies": {"r²SCAN": 10.74, "PBEsol": 12.03, "RPBE": 9.24, "optB86b-vdW": 11.55}}, "such a pair's depth under the lowest site, with its vacancy paid for and with no clusters, eV": {"on Ti sites": {"r²SCAN": 0.37, "PBEsol": 0.32, "RPBE": 0.32, "optB86b-vdW": 0.32}}, "lowest of these routes": {"r²SCAN": "by Ti vacancies", "PBEsol": "by Ti vacancies", "RPBE": "by Ti vacancies", "optB86b-vdW": "by Ti vacancies"}}}, "run_times": ["r²SCAN relaxation of the perfect supercell, in our DFT code (128 atoms): 56 s on 16 vCPUs (AMD EPYC).", "r²SCAN single points at the full cutoff, on the fine mesh with a search for lower electronic states, and on the coarse mesh, in our DFT code, 5 runs (128 to 129 atoms): 344 to 648 s each on 32 vCPUs (AMD EPYC, Intel Xeon).", "single points in PBEsol, RPBE, optB86b-vdW, in our DFT code, 4 runs (128 to 129 atoms): 128 to 408 s each on 8 vCPUs (AMD EPYC, Intel Xeon).", "relaxations of a reference crystal or molecule in each functional, in our DFT code, 8 runs (2 to 8 atoms): 6 to 16 s each on 8 vCPUs (AMD EPYC).", "a search for single sites' forms with the learned potential PET-OMat-S 1.0, which only proposes structures, 2 runs (128 atoms): 68 to 76 s each on 4 vCPUs (AMD EPYC).", "r²SCAN relaxations of one site, in our DFT code, 2 runs (128 atoms): 107 to 110 s each on 8 vCPUs (AMD EPYC).", "a search for forms and paths with the learned potential PET-OMat-S 1.0, which only proposes structures (129 atoms): 773 s on 8 vCPUs (AMD EPYC).", "a stretch of the search for the lowest path, which is many r²SCAN relaxations and elastic bands, in our DFT code (129 atoms): 1,545 s on 16 vCPUs (Intel Xeon).", "single points in HSE06, in our DFT code (129 atoms): 54 s on one H200."]}